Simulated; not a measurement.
{"formula": "C6H6ClNO2S", "space_group": "Cc", "property": "spin–orbit splittings at the band edges", "method": {"name": "r²SCAN with spin–orbit coupling", "program": "dft", "known_error": "In our tests on 11 semiconductors with no atom heavier than tellurium, r²SCAN's split-off energies were typically 5% under the measured ones (in Carrier and Wei, arXiv:cond-mat/0403409), while its gaps are usually too narrow, and its spin splittings have had only one test against measurement (Sakano et al., arXiv:1205.3005)."}, "notes": ["The bands, and so the gap, were made self-consistent with spin–orbit coupling, with no atom moved.", "Coordinates of k are in the reciprocal axes of the conventional cell.", "The remaining notes are on the crystal's structure and ground state.", "In a crystal of molecules, the gap in r²SCAN+rVV10 was typically 35 to 45% narrower than by G₀W₀ in our tests."], "values": {"r²SCAN_gap_without_the_coupling_eV": 4.24, "r²SCAN_gap_with_the_coupling_eV": 4.24, "valence_top_at": "near k = (0.13, 0.04, −0.29)", "conduction_bottom_at": "near k = (0, 0.67, 0.01)", "valence_spin_splitting_meV": 1, "conduction_spin_splitting_meV": 0}, "structure": {"cell": {"a": 7.021, "b": 14.392, "c": 7.429, "beta": 92.93}, "sites": [["C", "4a", 0, 0.0423, 0], ["C", "4a", -0.0002, 0.0539, 0.4891], ["C", "4a", 0.1602, 0.0927, 0.9555], ["C", "4a", 0.1605, 0.1001, 0.4338], ["C", "4a", 0.3217, 0.0456, 0.9015], ["C", "4a", 0.322, 0.0506, 0.3905], ["H", "4a", 0.0589, 0.2596, 0.7018], ["H", "4a", 0.1628, 0.1751, 0.4228], ["H", "4a", 0.3032, 0.2556, 0.73], ["H", "4a", 0.3768, 0.4208, 0.5441], ["H", "4a", 0.3749, 0.4073, 0.024], ["H", "4a", 0.4479, 0.0864, 0.3484], ["O", "4a", 0.3077, 0.2436, 0.0988], ["O", "4a", 0.4592, 0.2637, 0.5275], ["N", "4a", 0.1762, 0.2652, 0.788], ["S", "4a", 0.1503, 0.2152, 0.9789], ["Cl", "4a", 0.0253, 0.3948, 0.3463]], "relaxed_in": "r²SCAN+rVV10", "starting_structure": "a measured one from the Crystallography Open Database"}, "ground_state": {"method": "r²SCAN+rVV10", "program": "dft", "energy_above_hull_meV_per_atom": 291, "magnetic_order": "none"}, "notes_on_the_results": {"notes": ["Without the coupling, neither edge is a threefold level that lies clear of the other bands, so no split-off energy is given.", "Spins at the valence edge: the band's two branches lie within 1 meV of each other. The edge is a valley away from the k-points at which time reversal makes them meet, so it has no linear coefficient.", "Spins at the conduction edge: the band's two branches lie within 1 meV of each other. The edge lies 0.146 Å⁻¹ from the zone-boundary point k = (0, 1, 0), where time reversal makes them meet, and 1.2 meV lower than the band there. That is more than the splitting, so the edge has been moved by something else, and no linear coefficient describes it.", "The remaining notes are on the crystal's structure and ground state.", "Its volume ends 6% smaller than in the measured structure from which it began. The calculation leaves out thermal and zero-point expansion."]}, "run_times": {"this_property": ["r²SCAN single point (34 atoms, 36 k-points): 35 s on 4 vCPUs (Intel Xeon).", "r²SCAN single point (34 atoms, 108 k-points): 12 s on 16 vCPUs (AMD EPYC).", "r²SCAN single point with band energies, 2 runs (34 atoms, 36 k-points): 7 s (bands at 21 k-points) and 14 s (bands at 68 k-points) on 16 vCPUs (AMD EPYC).", "r²SCAN+SOC single point with band energies (34 atoms, 36 k-points, with a search for the band edges over many further k-points): 79 s on 16 vCPUs (AMD EPYC).", "Together these used 32 vCPU-minutes."]}}